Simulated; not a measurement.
{"series": "ZrBr* + H* → Zr* + HBr*, on the clean faces of conductors", "what_changes": "the face", "about": "These values are gathered from the members' own records, and the series may have further members that aren't given here. A pair of members is compared in the methods that have both. The methods disagree on it if two put it in opposite orders, each by more than any stated margin, and it's otherwise too close to tell if one is within that margin. Signs are counted likewise. A percentage is null where the mean size is within the margin. Agreement between methods doesn't show that they're right.", "quantities": [{"quantity": "the reaction's energy, in eV", "methods_and_checks": ["Plane-wave PAW DFT. rev-vdW-DF2 made the structures and vibrations, from starts that learned potentials proposed, and r²SCAN+rVV10, optB88-vdW and RPBE are single points on those structures. optB88-vdW is close kin to rev-vdW-DF2, so their agreement shows little, and RPBE has no dispersion, so it binds large fragments too weakly. A star marks what is adsorbed. Each fragment is alone in its cell on a clean face, where a film that grows is crowded and rough. Energies are electronic, with no zero-point energy unless they say so. Against 9 binding energies of H, O and small molecules on Ru, Rh and Ir, derived from measurements, the mean absolute error was 0.33 eV (29% of the mean size) in rev-vdW-DF2, 0.49 (43%) in r²SCAN+rVV10, 0.33 (29%) in optB88-vdW and 0.29 (25%) in RPBE. In rev-vdW-DF2, all of them were too strong. RPBE's error is mostly that of NH₃ and two alkanes, which it binds too weakly or not at all. In rev-vdW-DF2, 7 differences between them of over 0.2 eV (0.61 on average) were 25% off, and 100% had the right sign. So rev-vdW-DF2 missed our pass mark (0.2 eV and 25%, with differences under 50% off and 85% right in sign). Trends between faces are barely tested. No measured case had a halogen, a precursor or a large ligand, or was on Mo or a compound. In all 26 whole reactions that were checked against tabulated enthalpies (of metal halides, carbonyls and RuO₄), all four methods put the way from the gaseous precursor to the film too far uphill, by a mean 1.6 to 1.9 eV a molecule (47% to 57% of the mean size). Their spread doesn't show this error, and how it's shared among the steps is unknown."], "members": [{"member": "D0₂₃-ZrAl₃(110)", "rev-vdW-DF2": 2.63, "r²SCAN+rVV10": 2.8, "optB88-vdW": 2.69, "RPBE": 2.61}, {"member": "ZrSi₂(021)", "rev-vdW-DF2": 2.61, "r²SCAN+rVV10": 2.84, "optB88-vdW": 2.66, "RPBE": 2.71}], "agreement": {"margin": 0.05, "all methods but RPBE": {"on_each_member's_sign": {"agree": 2, "disagree": 0}, "on_each_pair's_order": {"agree": 0, "disagree": 0, "too_close_to_tell": 1}}, "all methods": {"on_each_member's_sign": {"agree": 2, "disagree": 0}, "on_each_pair's_order": {"agree": 0, "disagree": 0, "too_close_to_tell": 1}}, "r²SCAN+rVV10 against rev-vdW-DF2": {"on_each_member's_sign": {"agree": 2, "disagree": 0}, "on_each_pair's_order": {"agree": 0, "disagree": 0, "too_close_to_tell": 1}, "mean_difference": 0.2, "mean_absolute_difference_as_percent_of_the_mean_size": 7.6, "mean_absolute_difference_in_changes_between_members_as_percent_of_their_mean_size": null}, "optB88-vdW against rev-vdW-DF2": {"on_each_member's_sign": {"agree": 2, "disagree": 0}, "on_each_pair's_order": {"agree": 0, "disagree": 0, "too_close_to_tell": 1}, "mean_difference": 0.055, "mean_absolute_difference_as_percent_of_the_mean_size": 2.1, "mean_absolute_difference_in_changes_between_members_as_percent_of_their_mean_size": null}, "RPBE against rev-vdW-DF2": {"on_each_member's_sign": {"agree": 2, "disagree": 0}, "on_each_pair's_order": {"agree": 0, "disagree": 0, "too_close_to_tell": 1}, "mean_difference": 0.04, "mean_absolute_difference_as_percent_of_the_mean_size": 2.3, "mean_absolute_difference_in_changes_between_members_as_percent_of_their_mean_size": null}}}, {"quantity": "the barrier, as the rise from the reactants to the highest of them, the top and the products, in eV", "methods_and_checks": ["Plane-wave PAW DFT. rev-vdW-DF2 made the structures and vibrations, from starts that learned potentials proposed, and r²SCAN+rVV10, optB88-vdW and RPBE are single points on those structures. optB88-vdW is close kin to rev-vdW-DF2, so their agreement shows little, and RPBE has no dispersion, so it binds large fragments too weakly. A star marks what is adsorbed. Each fragment is alone in its cell on a clean face, where a film that grows is crowded and rough. Energies are electronic, with no zero-point energy unless they say so. Against 15 barriers of small molecules on Ru, Rh, Ir and NiAl, derived from measurements (three are those of functionals that match molecular beams, one of them RPBE), the mean absolute error was 0.41 eV (46% of the mean size) in rev-vdW-DF2, 0.50 (55%) in r²SCAN+rVV10, 0.35 (39%) in optB88-vdW and 0.16 (18%) in RPBE. On average rev-vdW-DF2 put the 7 from the gas 0.56 eV (77%) too low, the 5 splittings on the surface 0.29 eV (31%) too low and the 3 recombinations 0.28 eV (22%) too high. In rev-vdW-DF2, 29 differences between them of over 0.2 eV (0.87 on average) were 58% off, and 86% had the right sign. So rev-vdW-DF2 missed our pass mark (0.2 eV and 25%, with differences under 50% off and 85% right in sign). RPBE met it. Trends between faces are barely tested. No measured case had a halogen, a precursor or a large ligand, or was on Mo or a silicide. In all 26 whole reactions that were checked against tabulated enthalpies (of metal halides, carbonyls and RuO₄), all four methods put the way from the gaseous precursor to the film too far uphill, by a mean 1.6 to 1.9 eV a molecule (47% to 57% of the mean size). Their spread doesn't show this error, and how it's shared among the steps is unknown."]}]}